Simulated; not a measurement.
{"formula": "Na3Sr3SbP2", "space_group": "P-62m", "property": "effective masses", "method": {"name": "r²SCAN+rVV10 without spin–orbit coupling or phonons, as the bare bands' conductivity masses, averaged over each edge's carriers at 300 K", "program": "The DFT code and BoltzTraP2 26.3.1", "known_error": "In our tests against HSE06 with spin–orbit coupling, r²SCAN's mean masses were 8% off for the electrons of 12 semiconductors and 13% off for the holes of nine, which were mostly too light."}, "notes": ["A carrier's mass is the harmonic mean over directions.", "The distance to the next band is the least at one k-point, among the states within 0.1 eV of the edge.", "Spin–orbit coupling on its heavy atoms can change the masses markedly.", "The remaining notes are on the crystal's structure and ground state.", "The gap in r²SCAN+rVV10 is typically 20 to 30% too narrow, by our tests."], "structure": {"cell": {"a": 7.796, "c": 4.607}, "sites": [["Na", "3f", 0.2542, 0, 0], ["Sr", "3g", 0.5678, 0, 0.5], ["Sb", "1b", 0, 0, 0.5], ["P", "2c", "1/3", "2/3", 0]], "relaxed_in": "r²SCAN+rVV10", "starting_structure": "a calculated one from the Open Quantum Materials Database"}, "values": {"electron_mass_mₑ": 0.31, "electron_masses_by_direction_mₑ": {"in the ab plane": 0.62, "along c": 0.15}, "electron_density_of_states_mass_mₑ": 0.35, "effective_density_of_conduction_states_at_300_K_per_cm3": 5.3e+18, "conduction_bottom_at": "Γ", "distance_to_the_next_conduction_band_eV": 0.45, "hole_mass_mₑ": 0.62, "hole_masses_by_direction_mₑ": {"in the ab plane": 2.7, "along c": 0.24}, "hole_density_of_states_mass_mₑ": 1.0, "effective_density_of_valence_states_at_300_K_per_cm3": 2.5e+19, "valence_top_at": "Γ", "distance_to_the_next_valence_band_eV": 0.22}, "ground_state": {"method": "r²SCAN+rVV10", "program": "dft", "energy_above_hull_meV_per_atom": 20, "magnetic_order": "none"}, "run_times": {"this_property": ["r²SCAN+rVV10 single point with band energies, 2 runs (9 atoms, 45 k-points): 9 s (bands at 30 k-points) and 14 s (bands at 68 k-points) on 4 vCPUs (Intel Xeon).", "r²SCAN+rVV10 single point with band energies, 4 runs (9 atoms, 45 k-points): from 8 s (bands at 148 k-points) to 16 s (bands at 320 k-points) on 16 vCPUs, summing to 52 s.", "BoltzTraP2, band interpolation and Boltzmann transport (9 atoms, 6 bands, 287 irreducible k-points): 13 s on 4 vCPUs (Intel Xeon).", "Together these used 16 vCPU-minutes."]}}